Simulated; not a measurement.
{"formula": "Hg0.733Ti0.267Se", "space_group": "F-43m", "property": "random alloy", "of": {"alloy": "Hg1-xTixSe", "x": 0.267}, "method": {"name": "r²SCAN+rVV10 on a special quasirandom cell of 60 atoms, at 0 K and without the entropy of mixing", "program": "The DFT code, and icet 4.0 for the arrangement", "known_error": "We have no test on such alloys, and in our tests on eight alloys of two metals, the mixing energy missed the measured or fitted one by 17 meV per atom on average, and by 48 in Cu–Au."}, "notes": ["The cell's spins were started in the ferromagnetic order that was found for TiSe. No other start was tried, so a lower state may exist, and a real alloy's spins may be disordered. The mixing energy is taken from each end member's own lowest state, which for HgSe has no moments.", "In our tests on metals, r²SCAN made strong magnets' moments 14% too large on average, and gave moments to many that have no magnetic order, which can also shift a mixing energy.", "Without a U, r²SCAN's gap in a compound with moments on an open d shell can be several times too narrow, or missing.", "The distances are means over each shared site's 4 nearest atoms in the structure that is given, and leave out any bond that the cell has formed since."], "caution": "Some of these results are doubtful; see the notes after them.", "values": {"mixing_energy_meV_per_atom": -26.7, "interaction_parameter_eV_per_shared_site": -0.274, "formation_energy_eV_per_atom": -0.416, "net_spin_moment_μB_per_atom": 0.18, "mean_sizes_of_spin_moments_in_atomic_spheres_μB": {"Ti": 1.01}, "density_g_per_cm3": 7.14, "volume_Å3_per_atom": 27.76, "volume_above_vegards_law_percent": -0.8, "mean_lengths_of_the_given_structures_bonds_Å": {"Hg–Se": 2.73, "Ti–Se": 2.52}}, "structure": {"cell": {"a": 6.057}, "sites": [[{"Hg": 0.733, "Ti": 0.267}, "4a", 0, 0, 0], ["Se", "4c", 0.25, 0.25, 0.25]], "relaxed_in": "r²SCAN+rVV10", "starting_structure": "one between the relaxed HgSe and TiSe, both begun in the structure of HgSe, which is a measured one from the Crystallography Open Database"}, "ground_state": {"method": "r²SCAN+rVV10", "program": "dft", "energy_above_hull_meV_per_atom": 224}, "notes_on_the_results": {"notes": ["The cell didn't keep the structure that is given, since its atoms moved up to 1.5 Å from their sites, so its values are those of a distorted form.", "By a learned potential, TiSe would distort in this structure and gain 238 meV per atom. Its energy and volume leave that out, while the alloy's cell was free to distort, so the mixing energy may be too low, and the departure from Vegard's law may be the distortion's.", "Among measured and predicted phases the hull is of HgSe (P3_221), TiSe2 (P-3m1) and Hg, and lies 251 meV per atom below the end members in this structure, from which the mixing energy is taken.", "The mixing energy takes the end members on the cell's own k-points, and would be −26.8 meV per atom with them on their usual meshes. In our tests on small cells of metals, the k-points left errors of up to 4 meV per atom in the mixing energy.", "The structure is the supercell's average, in HgSe's symmetry, and the atoms lie up to 1.51 Å from its sites. A learned potential took the relaxation's first steps, and DFT finished it.", "The formation energy is relative to ω-Ti (lower in r²SCAN+rVV10 than its usual form), solid Hg and trigonal Se.", "The HgSe on the hull lies 24 meV per atom below its usual form, which is in space group F-43m (COD 9000047)."]}, "run_times": {"this_property": ["The learned potential PET-MAD, first guess at the structure, which DFT may not use, 2 runs (2 atoms): 10 to 11 s each on 4 vCPUs.", "r²SCAN+rVV10 single point, 4 runs (2 atoms): from 5 s (6×6×6 k-mesh, spin-polarised) to 7 s (1,024 k-points, spin-polarised, light settings) on 4 vCPUs (AMD EPYC), summing to 22 s.", "r²SCAN+rVV10 relaxation, 2 runs (2 atoms): 11 s (12×12×12 k-mesh, 5 steps) and 12 s (15×15×15 k-mesh, 3 steps) on 4 vCPUs (AMD EPYC).", "r²SCAN+rVV10 single point with band energies, 3 runs (2 atoms, 9×9×9 k-mesh): from 5 s (bands at 2 k-points) to 9 s (bands at 413 k-points) on 4 vCPUs (AMD EPYC), summing to 21 s.", "r²SCAN+rVV10 single point with density of states (2 atoms, 13×13×13 k-mesh): 7 s on 4 vCPUs (AMD EPYC).", "r²SCAN+rVV10+SOC single point with density of states (2 atoms, 13×13×13 k-mesh): 27 s on 4 vCPUs (AMD EPYC).", "r²SCAN+rVV10+SOC single point with band energies (2 atoms, 13×13×13 k-mesh, bands at 7 k-points): 14 s on 4 vCPUs (AMD EPYC).", "r²SCAN+rVV10 single point, 24 runs: from 3 s (2 atoms, 10×10×10 k-mesh, light settings) to 56 s (2 atoms, 1,920 k-points, spin-polarised) on 4 vCPUs, summing to 3.9 min.", "r²SCAN+rVV10 single point, 4 runs (spin-polarised): from 9 s (8 atoms, 432 k-points) to 15 min (60 atoms, 4×4×4 k-mesh) on 16 vCPUs (Intel Xeon), summing to 15 min.", "r²SCAN+rVV10 relaxation, 4 runs (spin-polarised): from 8 s (2 atoms, 9×9×9 k-mesh, 2 steps) to 24 s (2 atoms, 2,000 k-points, 6 steps) on 4 vCPUs (Intel Xeon), summing to 61 s.", "r²SCAN+rVV10 relaxation, 7 runs (spin-polarised): from 5 s (2 atoms, 16×16×16 k-mesh, 2 steps) to 24 min (60 atoms, 3×3×3 k-mesh, 8 steps) on 16 vCPUs, summing to 26 min.", "r²SCAN+rVV10 single point with band energies, 2 runs (2 atoms, 16×16×16 k-mesh, spin-polarised): 16 s (bands at 10 k-points) and 19 s (bands at 145 k-points) on 4 vCPUs (Intel Xeon).", "The learned potential PET-OMat, relaxations of the shaken end members, with the choice of their supercell (60 atoms): 1.8 min on 4 vCPUs (AMD EPYC).", "icet and the learned potential PET-OMat, search for a special quasirandom structure, and its relaxation to start DFT from (60 atoms): 87 s on 4 vCPUs (AMD EPYC).", "r²SCAN+rVV10 relaxation, unconverged (60 atoms, 3×3×3 k-mesh, spin-polarised, 6 steps): 26 min on 16 vCPUs (Intel Xeon).", "Together these used 19 vCPU-hours.", "Of these, the runs added for a random alloy's supercell (methods run: a learned potential, r²SCAN+rVV10) used 18 vCPU-hours.", "A calculation may also rest on runs that weren't added for it.", "Its runs, timed or not, include those on its pure end members."]}}